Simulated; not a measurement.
{"property": "formation energy and charge levels of a defect in a 2D semiconductor or insulator", "host": "monolayer SnS₂ (1T)", "formula": "SnS2", "defect": "Fe on a site of Sn", "symbol": "Fe_Sn", "series": ["Atoms on a site of Sn, in monolayer SnS₂, with what is put in changing", "Monolayers with Fe on the site of a cation, with the host changing"], "method": "Plane-wave PAW DFT in our DFT code, on a free-standing monolayer that repeats only in its plane, with no symmetry and no vibrations. r²SCAN+rVV10 made 82 rough relaxations in a cell of 36 sites at one k-point, from different sites, remade bonds, random moves and net spins, and from the lowest neutral shapes among 120 relaxations in a learned potential. The search had no starts from the learned potential PET-MAD. In 3,051 other cases its starts gave a neutral form over 0.1 eV (4% of a typical gap) below the other first starts' in 1.0%, and such a form of another defect in 2.4%. That test covered only neutral states. r²SCAN+rVV10 relaxed the lowest few at each charge in the main cell of 108 sites at Γ, and HSE06, which has no dispersion here, relaxed the lowest few of those, and each charge's shape at the next. r²SCAN+rVV10 also tried HSE06's lowest. rev-vdW-DF2 relaxed only r²SCAN+rVV10's lowest, or failing that HSE06's. Each of these three functionals has its own lattice, which is held. Forces were brought under 0.025 eV/Å. The charges from −2 to +2 were tried. The screened hybrid is a single point on HSE06's structure. It is r²SCAN with a share of exact exchange that follows the sheet's calculated screening, from 13% at short range to 100% at long range. Spin–orbit coupling is only in the values that name it, which are single points with any moment along the normal. Each listed charge's lowest state in the main cell was tested by our DFT code's search for lower electronic states. A charged cell is corrected to a lone defect by our own form of the dielectric-slab correction (after Komsa and others, Phys. Rev. X 4, 031044), with r²SCAN+rVV10's static polarisabilities and the far atoms' potentials.", "lab_check_and_known_error": "This kind missed its lab check for levels, sites and ionisation energies, and passed it for the type of doping. The levels were measured by tunnelling in Mo and W dichalcogenides on substrates, while these sheets are free, and are themselves uncertain by 0.1 to 0.35 eV. With spin–orbit shifts added, HSE06's one-electron levels missed 21 measured depths by 0.30 eV on average (14% of the gap, against a mark of 10%), mostly by being shallower, and ordered 87% of clearly different pairs rightly. Its charge transition levels missed 12 by 0.29 eV (15%), the screened hybrid's by 0.27 (14%), and both ordered only 55% rightly. HSE06 had the measured type of doping in 24 of 26 cases, and the site, shape or spin in 10 of 14, some of them measured on thicker crystals, and two hosts' ionisation energies missed by 3% on average. Before doubtful measurements were set aside those were 25 of 29, 10 of 15 and, for three hosts, 6%. No formation energy was checked against a measurement. In r²SCAN+rVV10, and mostly in Mo and W dichalcogenides, a cell about twice as large moved formation energies and levels by 0.02 eV on average (under 1% of the mean energy or gap), though a shallow carrier's can move by 0.2. In that functional VASP repeated 49 formation energies to 0.02 eV on average (0.7% of their mean size), and 99 levels to under 0.01 eV (0.3% of the gap). In 59 cases from across this kind, a search with three times the starts found an HSE06 state that was over 0.1 eV lower (4% of a typical gap) at 10 of 195 charges, by up to 0.85 eV, though at none in a Mo or W dichalcogenide.", "definitions": "A defect counts as named while its guests stay near their sites and no other atom leaves its own by most of a bond. Other defects of the same atoms, such as swaps, weren't searched in full. Charge transition levels are thermodynamic, between the lowest shapes and spins found at each charge, and include the weakly screened energy of charging a sheet in vacuum. Of the band gaps, only the screened hybrid's and G₀W₀'s have that energy too, so a level just beyond another method's edge (a negative depth) can be inside a free sheet's gap. The screened hybrid's depths can be a few tenths of an eV too large, as its gap is mostly wider than G₀W₀'s and lacks spin–orbit coupling. A substrate or a dielectric would narrow the gap, and make donors and acceptors shallower. A carrier spreads over the cell if its mean weight on the outer half of the atoms is over 60% of that on all. A charge that is only such a carrier isn't counted, and a method that doesn't hold a charge has no value for its levels. A defect that is positive at mid-gap acts as a donor, and one that is negative as an acceptor, while a neutral one may still be a deep trap. There two charges are given where a level lies within 0.1 eV, and a neutral defect's spread carrier counts as given up. The screening length is 2π times the in-plane polarisability. One-electron levels are Kohn–Sham eigenvalues above that method's valence band, aligned by the far atoms with no charge correction. They're among the ten bands on either side of the last filled one, less those that spread over the cell. Without spin or spin–orbit coupling each holds two electrons. HSE06's solid reservoirs have r²SCAN+rVV10's cells, which are scaled to its own minimum unless they hold layers, chains or molecules. In a limit that is rich in one of the host's elements, the monolayer sets the other's, and no further compound is considered. A method in which the monolayer is unstable against its elements has no such limits. Heights count from the bent sheet, and nearest atoms are in Å from the defect's middle, with z along the normal. Moments are Hirshfeld's. A small v is a vacancy.", "notes": ["The functionals differ over magnetic metals, and HSE06 suits them least, so formation energies from metallic Fe are less sure, though the levels don't rest on that. In HSE06, r²SCAN+rVV10 and rev-vdW-DF2 that metal has 2.9, 2.6 and 2.1 μB, and a cohesion of 3.3, 4.9 and 5.0 eV an atom.", "Fe_Sn(+2) has another spin within 0.05 eV in HSE06, so its spin is undecided.", "Fe_Sn(+1) is counted, in r²SCAN+rVV10 and the runs that start from it, with a net spin of 3 μB and another shape. There: One Fe lies on a site of Sn, with 6 S at 2.36 Å.", "Fe_Sn(-1) is counted, in r²SCAN+rVV10 and the runs that start from it, with a net spin of 1 μB.", "Fe_Sn(-2) is counted, in r²SCAN+rVV10 and the runs that start from it, with a net spin of 0 μB.", "In the screened hybrid the charge +2 isn't listed as stable, since it's the lowest only at Fermi levels where the perfect sheet itself traps carriers, or within 0.05 eV of those."], "host_values": {"lattice_constants_Å": {"HSE06": [3.66], "r²SCAN+rVV10": [3.655], "rev-vdW-DF2": [3.683]}, "bonds_in_HSE06_Å": {"Sn–S": [2.56]}, "band_gap_eV": {"HSE06": 2.52, "screened hybrid": 3.58, "r²SCAN+rVV10": 1.95, "rev-vdW-DF2": 1.48, "r²SCAN+rVV10 with spin–orbit coupling": 1.96, "G₀W₀ from r²SCAN, on HSE06's structure": 3.38}, "valence_band_from_the_vacuum_eV": {"HSE06": -7.44, "screened hybrid": -8.03, "r²SCAN+rVV10": -7.11, "rev-vdW-DF2": -6.95, "r²SCAN+rVV10 with spin–orbit coupling": -7.11}, "static_screening_length_in_r²SCAN+rVV10_Å": 46.2, "carriers_trapped_by_the_perfect_sheet": {"about": "In the same cells and methods, the sheet with no defect was searched for a pair of holes or of electrons that traps itself, from joined atoms and broken bonds, and in HSE06 for a single carrier, from a few distortions. A positive depth means that they are lower trapped than in the band, and a negative one that the state is metastable. No barrier to trapping was calculated, and none of this was checked against a measurement.", "states": [{"carriers": "two holes", "structure_in_HSE06": "Of the host's atoms, these have drawn together: S–S from 3.66 to 2.11 Å. Of the host's atoms, these have drawn apart: S–Sn from 2.56 to 3.73 Å and S–Sn from 2.56 to 3.74 Å. The sheet bends by 0.2 Å across the cell.", "transition": "(+2/0)", "above_the_valence_band_eV": {"HSE06": 0.08, "screened hybrid": 0.51, "r²SCAN+rVV10": -0.37}}]}, "formation_energy_eV_per_formula_unit": {"HSE06": -1.36, "r²SCAN+rVV10": -1.38, "rev-vdW-DF2": -1.11}}, "formation_energy_when_neutral_eV": {"from bcc Fe and α-Sn": {"HSE06": 0.92, "r²SCAN+rVV10": 0.98, "rev-vdW-DF2": 0.74}, "on the two limits": "They are lower bounds, since a guest's own compounds with the host's elements may form first, which can raise them by several eV.", "Sn-rich, with Fe from bcc Fe": {"HSE06": 0.92, "r²SCAN+rVV10": 0.98, "rev-vdW-DF2": 0.74}, "S-rich, with Fe from bcc Fe": {"HSE06": -0.44, "r²SCAN+rVV10": -0.4, "rev-vdW-DF2": -0.37}}, "charge_with_the_Fermi_level_at_mid_gap": {"HSE06": "0 or -1", "screened hybrid": "0 or -1", "r²SCAN+rVV10": "0", "rev-vdW-DF2": "0"}, "charges_stable_within_the_gap": {"HSE06": [1, 0, -1], "screened hybrid": [1, 0, -1, -2]}, "charge_transition_levels": [{"transition": "(+2/+1)", "from_the_vacuum_eV": {"HSE06": -7.58, "screened hybrid": -7.63, "r²SCAN+rVV10": -7.31, "rev-vdW-DF2": -7.15, "r²SCAN+rVV10 with spin–orbit coupling": -7.31}, "above_the_valence_band_eV": {"HSE06": -0.13, "screened hybrid": 0.39, "r²SCAN+rVV10": -0.2, "rev-vdW-DF2": -0.2, "r²SCAN+rVV10 with spin–orbit coupling": -0.2}, "below_the_conduction_band_eV": {"HSE06": 2.66, "screened hybrid": 3.19, "r²SCAN+rVV10": 2.15, "rev-vdW-DF2": 1.69, "r²SCAN+rVV10 with spin–orbit coupling": 2.15}, "notes_on_the_results": {"caution": ["In HSE06 and the screened hybrid the perfect sheet's own level for trapped holes is deeper than this one or within 0.2 eV of it, so in this step the defect holds them little better, if at all. At the charge +1, r²SCAN+rVV10 has another shape or spin than HSE06, and rev-vdW-DF2 starts from that."]}}, {"transition": "(+1/0)", "caution": "Some of these results are doubtful; see the notes after them.", "from_the_vacuum_eV": {"HSE06": -6.51, "screened hybrid": -6.75, "r²SCAN+rVV10": -7.04, "rev-vdW-DF2": -6.93, "r²SCAN+rVV10 with spin–orbit coupling": -7.04}, "above_the_valence_band_eV": {"HSE06": 0.93, "screened hybrid": 1.28, "r²SCAN+rVV10": 0.07, "rev-vdW-DF2": 0.02, "r²SCAN+rVV10 with spin–orbit coupling": 0.07}, "below_the_conduction_band_eV": {"HSE06": 1.59, "screened hybrid": 2.31, "r²SCAN+rVV10": 1.88, "rev-vdW-DF2": 1.47, "r²SCAN+rVV10 with spin–orbit coupling": 1.88}, "notes_on_the_results": {"caution": ["At the charge +1, r²SCAN+rVV10 has another shape or spin than HSE06, and rev-vdW-DF2 starts from that."]}}, {"transition": "(0/-1)", "caution": "Some of these results are doubtful; see the notes after them.", "from_the_vacuum_eV": {"HSE06": -6.12, "screened hybrid": -6.15, "r²SCAN+rVV10": -5.75, "rev-vdW-DF2": -6.0, "r²SCAN+rVV10 with spin–orbit coupling": -5.75}, "above_the_valence_band_eV": {"HSE06": 1.33, "screened hybrid": 1.88, "r²SCAN+rVV10": 1.36, "rev-vdW-DF2": 0.95, "r²SCAN+rVV10 with spin–orbit coupling": 1.36}, "below_the_conduction_band_eV": {"HSE06": 1.2, "screened hybrid": 1.71, "r²SCAN+rVV10": 0.59, "rev-vdW-DF2": 0.53, "r²SCAN+rVV10 with spin–orbit coupling": 0.6}, "notes_on_the_results": {"caution": ["At the charge -1, r²SCAN+rVV10 has another shape or spin than HSE06, and rev-vdW-DF2 starts from that."]}}, {"transition": "(-1/-2)", "from_the_vacuum_eV": {"HSE06": -4.69, "screened hybrid": -4.6, "r²SCAN+rVV10": -4.37, "rev-vdW-DF2": -4.84, "r²SCAN+rVV10 with spin–orbit coupling": -4.36}, "above_the_valence_band_eV": {"HSE06": 2.75, "screened hybrid": 3.42, "r²SCAN+rVV10": 2.75, "rev-vdW-DF2": 2.11, "r²SCAN+rVV10 with spin–orbit coupling": 2.75}, "below_the_conduction_band_eV": {"HSE06": -0.23, "screened hybrid": 0.16, "r²SCAN+rVV10": -0.79, "rev-vdW-DF2": -0.62, "r²SCAN+rVV10 with spin–orbit coupling": -0.79}, "notes_on_the_results": {"caution": ["At the charge -1, r²SCAN+rVV10 has another shape or spin than HSE06, and rev-vdW-DF2 starts from that. At the charge -2, r²SCAN+rVV10 has another shape or spin than HSE06, and rev-vdW-DF2 starts from that."]}}], "agreement_of_the_methods": "HSE06, r²SCAN+rVV10 and rev-vdW-DF2 agree on the sign of the formation energy from the elements, and span 0.24 eV, or 24% of the largest. HSE06, screened hybrid, r²SCAN+rVV10 and rev-vdW-DF2 agree on its charge at mid-gap, though a level lies close to there. From the vacuum, the 4 functionals' (+2/+1) levels span 0.48 eV, or 19% of HSE06's gap. From the vacuum, the 4 functionals' (+1/0) levels span 0.53 eV, or 21% of HSE06's gap. From the vacuum, the 4 functionals' (0/-1) levels span 0.40 eV, or 16% of HSE06's gap. From the vacuum, the 4 functionals' (-1/-2) levels span 0.47 eV, or 19% of HSE06's gap.", "states": [{"charge": 2, "method": "HSE06", "net_spin_μB": 2, "structure": "One Fe lies 0.06 Å sideways from a site of Sn, with 6 S at 2.30 (×3), 2.34 (×2) and 2.41 Å. Of the host's atoms, these have drawn together: S–S from 3.66 to 2.01 Å. Of the host's atoms, these have drawn apart: S–Sn from 2.56 to 3.58 Å and S–Sn from 2.56 to 3.78 Å.", "largest_moments_μB": ["Fe 2.51", "S -0.16", "S -0.14", "S -0.10", "S -0.07", "S -0.06"], "Bader_charges_e": ["Fe +1.11"], "one_electron_levels_in_the_gap_eV": {"HSE06": ["1.73: up, empty, 72% on S, 24% on Fe", "1.80: up, empty, 71% on S, 25% on Fe", "2.22: down, empty, 49% on S, 25% on Fe, 25% on Sn"], "r²SCAN+rVV10 with spin–orbit coupling": ["0.15: filled", "1.10: empty", "1.18: empty", "1.46: empty", "1.52: empty", "1.82: empty"]}, "charge_correction_eV": 2.39, "nearest_atoms": ["Fe 0.00 0.00 0.00", "S -0.90 1.14 -1.78", "S -1.73 -0.85 1.26", "S 1.69 -0.85 1.33", "S 1.10 1.17 -1.70", "S -0.01 -1.95 -1.30", "S -0.02 2.03 1.30", "Sn 1.80 -3.13 0.05", "Sn -1.85 -3.12 0.02", "Sn 1.73 3.31 -0.03", "Sn -1.78 3.36 0.06", "Sn 3.83 -0.07 0.27", "Sn -3.87 -0.07 0.22"], "next_states_found": [{"higher_by_eV": {"HSE06": 0.03}, "net_spin_μB": 4, "structure": "One Fe lies 0.12 Å sideways from a site of Sn, with 6 S at 2.30 (×2), 2.34 (×2), 2.51 and 2.64 Å. Of the host's atoms, these have drawn together: S–S from 3.66 to 1.99 Å. Of the host's atoms, these have drawn apart: S–Sn from 2.56 to 3.02 Å and S–Sn from 2.56 to 3.68 Å (×2)."}]}, {"charge": 1, "method": "HSE06", "net_spin_μB": 5, "structure": "One Fe lies 0.14 Å along the normal and 0.05 Å sideways from a site of Sn, with 6 S at 2.41 (×2), 2.48 (×2), 2.51 and 2.53 Å. Of the host's atoms, these have drawn together: S–S from 3.66 to 2.06 Å. Of the host's atoms, these have drawn apart: S–Sn from 2.56 to 3.68 Å (×2).", "largest_moments_μB": ["Fe 3.94", "S 0.18", "S 0.18", "S 0.14", "S 0.14", "S 0.13", "S 0.11"], "Bader_charges_e": ["Fe +1.38"], "one_electron_levels_in_the_gap_eV": {"HSE06": ["0.06: up, filled, 92% on S, 7% on Sn", "0.21: up, filled, 87% on S, 9% on Fe", "0.35: up, filled, 88% on S, 10% on Fe", "0.12: down, filled, 92% on S, 8% on Sn", "2.33: down, empty, 49% on S, 26% on Fe, 25% on Sn", "2.38: down, empty, 51% on S, 27% on Sn, 22% on Fe"], "r²SCAN+rVV10 with spin–orbit coupling": ["0.58: empty", "0.62: empty", "0.80: empty", "1.10 (×2): empty"]}, "charge_correction_eV": 0.59, "nearest_atoms": ["Fe 0.00 0.00 0.20", "S 1.03 1.27 -1.66", "S -1.03 1.27 -1.66", "S 1.81 -0.93 1.48", "S -1.81 -0.93 1.48", "S 0.00 -2.01 -1.30", "S 0.00 2.20 1.46", "Sn 1.80 -3.11 0.08", "Sn -1.80 -3.11 0.08", "Sn -1.72 3.30 -0.01", "Sn 1.72 3.30 -0.01", "Sn 3.82 -0.08 0.31", "Sn -3.83 -0.08 0.31"], "next_states_found": [{"higher_by_eV": {"HSE06": 0.22}, "net_spin_μB": 3, "structure": "One Fe lies on a site of Sn, with 6 S at 2.34 (×4) and 2.62 (×2) Å. Of the host's atoms, these have drawn together: S–S from 3.66 to 2.01 Å. Of the host's atoms, these have drawn apart: S–Sn from 2.56 to 3.67 Å (×2)."}, {"higher_by_eV": {"HSE06": 0.25}, "net_spin_μB": 3, "structure": "One Fe lies 0.06 Å along the normal and 0.06 Å sideways from a site of Sn, with 6 S at 2.31 (×2), 2.45, 2.50 (×2) and 2.53 Å. Of the host's atoms, these have drawn together: S–S from 3.66 to 2.02 Å. Of the host's atoms, these have drawn apart: S–Sn from 2.56 to 3.61 Å and S–Sn from 2.56 to 3.78 Å."}]}, {"charge": 0, "method": "HSE06", "net_spin_μB": 2, "structure": "One Fe lies on a site of Sn, with 6 S at 2.38 Å.", "largest_moments_μB": ["Fe 2.58", "S -0.11", "S -0.11", "S -0.10", "S -0.10", "S -0.10", "S -0.10"], "Bader_charges_e": ["Fe +1.15"], "one_electron_levels_in_the_gap_eV": {"HSE06": ["0.03: up, filled, 93% on S", "1.92: up, empty, 72% on S, 25% on Fe", "2.08: up, empty, 70% on S, 27% on Fe", "2.31: down, empty, 50% on S, 27% on Sn, 23% on Fe"], "r²SCAN+rVV10 with spin–orbit coupling": ["0.29: filled", "1.28: empty", "1.53: empty", "1.70: empty", "1.78: empty"]}, "nearest_atoms": ["Fe 0.00 0.00 0.00", "S -1.69 -0.97 1.35", "S 1.69 0.97 -1.35", "S 1.68 -0.97 1.37", "S 0.00 1.94 1.37", "S 0.00 -1.94 -1.38", "S -1.68 0.97 -1.37", "Sn -1.81 3.13 0.00", "Sn 1.81 -3.13 0.00", "Sn 3.62 0.00 0.01", "Sn 1.81 3.13 0.01", "Sn -1.81 -3.13 -0.01", "Sn -3.62 0.00 -0.01"], "next_states_found": [{"higher_by_eV": {"HSE06": 0.17}, "net_spin_μB": 4, "structure": "One Fe lies on a site of Sn, with 6 S at 2.37 (×4) and 2.58 (×2) Å."}, {"higher_by_eV": {"HSE06": 0.35}, "net_spin_μB": 4, "structure": "One Fe lies 0.14 Å along the normal from a site of Sn, with 6 S at 2.48 (×2), 2.54 (×3) and 2.57 Å. Of the host's atoms, these have drawn together: S–S from 3.66 to 2.09 Å. Of the host's atoms, these have drawn apart: S–Sn from 2.56 to 3.69 Å (×2)."}]}, {"charge": -1, "method": "HSE06", "net_spin_μB": 5, "structure": "One Fe lies on a site of Sn, with 6 S at 2.51 Å.", "largest_moments_μB": ["Fe 4.02", "S 0.13", "S 0.13", "S 0.13", "S 0.13", "S 0.13", "S 0.13"], "Bader_charges_e": ["Fe +1.43"], "one_electron_levels_in_the_gap_eV": {"HSE06": ["0.49 (×2): up, filled, 87% on S, 10% on Fe", "0.07 (×2): down, filled, 92% on S, 6% on Sn", "0.14 (×2): down, filled, 92% on S, 7% on Sn"], "r²SCAN+rVV10 with spin–orbit coupling": ["0.13 (×7): filled", "0.16 (×3): filled", "0.21 (×3): filled", "0.24: filled", "0.83 (×2): filled"]}, "charge_correction_eV": 0.61, "nearest_atoms": ["Fe 0.00 0.00 0.02", "S 1.79 1.04 -1.40", "S 0.00 -2.06 -1.41", "S -1.79 1.04 -1.40", "S 1.79 -1.03 1.45", "S -1.79 -1.03 1.45", "S 0.00 2.07 1.46", "Sn 1.80 -3.11 0.02", "Sn -1.80 -3.11 0.02", "Sn -1.80 3.12 0.03", "Sn 3.59 0.00 0.02", "Sn 1.79 3.12 0.03", "Sn -3.60 0.00 0.03"], "next_states_found": [{"higher_by_eV": {"HSE06": 0.22}, "net_spin_μB": 3, "structure": "One Fe lies on a site of Sn, with 6 S at 2.38 (×4) and 2.66 (×2) Å."}, {"higher_by_eV": {"HSE06": 0.38}, "net_spin_μB": 1, "structure": "One Fe lies on a site of Sn, with 6 S at 2.37 Å."}]}, {"charge": -2, "method": "HSE06", "net_spin_μB": 4, "structure": "One Fe lies on a site of Sn, with 6 S at 2.56 (×4) and 2.58 (×2) Å.", "largest_moments_μB": ["Fe 3.62", "S 0.06", "S 0.06", "S 0.06", "S 0.06", "S 0.05", "S 0.05"], "Bader_charges_e": ["Fe +1.19"], "one_electron_levels_in_the_gap_eV": {"HSE06": ["0.12 (×4): up, filled, 92% on S, 7% on Sn", "0.15: up, filled, 92% on S, 8% on Sn", "0.20 (×2): up, filled, 91% on S, 8% on Sn", "0.98: up, filled, 82% on S, 15% on Fe", "1.07: up, filled, 80% on S, 17% on Fe", "0.14 (×2): down, filled, 92% on S, 8% on Sn", "0.17 (×2): down, filled, 92% on S, 8% on Sn", "0.21 (×2): down, filled, 92% on S, 6% on Sn", "0.24: down, filled, 91% on S, 8% on Sn", "1.00: down, filled, 79% on Fe, 16% on S, 5% on Sn"], "r²SCAN+rVV10 with spin–orbit coupling": ["0.17 (×2): filled", "0.28 (×6): filled", "0.31 (×4): filled", "0.45 (×2): filled", "1.11 (×2): filled", "1.15 (×2): filled", "1.34 (×2): filled"]}, "charge_correction_eV": 2.44, "nearest_atoms": ["Fe 0.00 0.00 0.00", "S 1.84 1.06 -1.43", "S -1.84 -1.06 1.43", "S 1.84 -1.06 1.45", "S -1.84 1.06 -1.45", "S 0.00 2.12 1.46", "S -0.01 -2.12 -1.46", "Sn -1.78 3.08 0.00", "Sn 1.78 -3.08 -0.01", "Sn 1.79 3.09 0.01", "Sn -1.79 -3.09 -0.01", "Sn -3.58 0.00 -0.01", "Sn 3.57 0.00 0.01"], "next_states_found": [{"higher_by_eV": {"HSE06": 0.84}, "net_spin_μB": 2, "structure": "One Fe lies on a site of Sn, with 6 S at 2.38 (×4) and 2.72 (×2) Å."}, {"higher_by_eV": {"HSE06": 0.93}, "net_spin_μB": 0, "structure": "One Fe lies on a site of Sn, with 6 S at 2.36 Å."}]}], "lowest_neutral_shapes_of_the_search": [{"method": "r²SCAN+rVV10, roughly, in the small cell", "above_the_lowest_eV": 0.0, "net_spin_μB": 2, "structure": "One Fe lies on a site of Sn, with 6 S at 2.36 (×5) and 2.37 Å."}, {"method": "r²SCAN+rVV10, roughly, in the small cell", "above_the_lowest_eV": 1.34, "net_spin_μB": 4, "structure": "One Fe lies 0.21 Å along the normal from a site of Sn, with 6 S at 2.38, 2.42, 2.50, 2.52 (×2) and 2.57 Å. Of the host's atoms, these have drawn together: S–S from 3.66 to 2.09 Å. Of the host's atoms, these have drawn apart: S–Sn from 2.57 to 3.61 Å and S–Sn from 2.57 to 3.63 Å."}], "run_times": ["r²SCAN+rVV10 single point in our DFT code (36 atoms): 12 s on 4 vCPUs (AMD EPYC).", "r²SCAN+rVV10 rough relaxations of the search, up to eight in turn, in our DFT code, 20 runs (36 atoms): 51 to 1,245 s each on 4 vCPUs (AMD EPYC 9755).", "relaxations with a learned potential, and not DFT (36 atoms): 5 s on one shared H100.", "r²SCAN+rVV10 single point in our DFT code, 7 runs (108 atoms): 35 to 311 s each on 16 vCPUs (AMD EPYC, AMD EPYC 9755).", "r²SCAN+rVV10 relaxation in our DFT code, 15 runs (108 atoms): 138 to 613 s each on 16 vCPUs (AMD EPYC 9755).", "HSE06 single point in our DFT code (108 atoms): 14 s on one H100.", "HSE06 relaxation in our DFT code, 22 runs (108 atoms): 12 to 42 s each on one H100.", "HSE06 search for a lower electronic state in our DFT code, 5 runs (108 atoms): 32 to 100 s each on one H100.", "r²SCAN+rVV10 search for a lower electronic state in our DFT code, 7 runs (108 atoms): 485 to 1,494 s each on 16 vCPUs (AMD EPYC 9755, Intel Xeon 6975P-C, Intel Xeon Platinum 8488C).", "screened hybrid single point in our DFT code (108 atoms): 28 s on one H200.", "screened hybrid single point with a search for a lower electronic state in our DFT code, 5 runs (108 atoms): 106 to 272 s each on one H100.", "rev-vdW-DF2 single point in our DFT code (108 atoms): 23 s on 16 vCPUs (AMD EPYC).", "rev-vdW-DF2 relaxation with a search for a lower electronic state in our DFT code, 5 runs (108 atoms): 137 to 561 s each on 16 vCPUs (AMD EPYC 9755, Intel Xeon Platinum 8488C).", "r²SCAN+rVV10 spin–orbit single point in our DFT code (108 atoms): 14 s on one H200.", "r²SCAN+rVV10 spin–orbit single point with a search for a lower electronic state in our DFT code, 5 runs (108 atoms): 18 to 88 s each on one H100."]}